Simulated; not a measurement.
{"formula": "Rb2ZnCoF6", "space_group": "Fm-3m", "property": "relaxed structure and formation energy", "method": {"name": "r²SCAN+U (U = 2.3 eV on Co)", "program": "dft", "known_error": "On oxides and halides with a U in our tests, it missed measured formation enthalpies by 0.03 eV per atom and volumes by 1% on average. Its competing phases and elements may have used any of our builds. Put on one zero, their energies agreed within 0.13 meV per atom in nine of ten, but about one magnetic run in fifty ended in another state."}, "notes": ["A learned potential took the relaxation's first steps, and DFT finished it. No distortion of lower symmetry was looked for, except any that an order of spins or orbitals brings, so the crystal may be unstable against one.", "The hull is built from a list of measured and predicted phases of these elements, in the same method. Most of those were relaxed by a learned potential and then loosely by DFT, which in a few left the potential's cell as it was.", "The energies of the metals with a U, and of O₂, F₂ and Cl₂, each have a shift that is fitted to measured formation enthalpies.", "In our tests on fluorides of Cr and Co, the method favoured the metal's higher valence by about 0.2 eV per metal atom, which bears on the energy above the hull.", "The formation energy is relative to bcc Rb, hcp Zn, Co's fitted energy and F₂'s fitted energy.", "Our list of phases has no other structure of this formula, so none was compared.", "Its gap is called direct or indirect in the zone of the magnetic cell, which is twice as large as the crystal's primitive cell and folds its bands.", "In our tests on five chlorides and bromides, the gap in r²SCAN with a U was up to 1.5 eV too narrow. We have tested no fluoride, whose gap may be several eV too narrow.", "r²SCAN+U can choose the wrong magnetic order, or give one to a crystal that really has none.", "With a U, an order of the d orbitals can distort a crystal far more than it really does."], "caution": "Some of these results are doubtful; see the notes after them.", "structure": {"cell": {"a": 8.232}, "sites": [["Rb", "8c", 0.25, 0.25, 0.25], ["Zn", "4a", 0, 0, 0], ["Co", "4b", 0.5, 0.5, 0.5], ["F", "24e", 0.2491, 0, 0]], "relaxed_in": "r²SCAN+U (U = 2.3 eV on Co)", "before_relaxation": {"source": "a calculated one from the Alexandria database", "space_group": "I4/mmm", "cell": {"a": 5.892, "c": 8.459}, "sites": [["Rb", "4d", 0, 0.5, 0.25], ["Zn", "2a", 0, 0, 0], ["Co", "2b", 0, 0, 0.5], ["F", "4e", 0, 0, 0.2417], ["F", "8h", 0.2544, 0.2544, 0]]}}, "values": {"formation_energy_eV_per_atom": -2.753, "energy_above_hull_meV_per_atom": 2, "band_gap_eV": 3.98, "gap_is_direct": false, "least_direct_gap_eV": 4.01, "density_g_per_cm3": 4.87, "volume_Å3_per_atom": 13.95, "magnetic_order": "antiferromagnetic", "kind_of_order_is_decided_in_this_method": true, "net_moment_μB_per_formula_unit": 0.0, "dimensions_of_bonding": 3, "is_polar": false, "nearest_neighbours_Å": {"Zn–F": 2.05, "Co–F": 2.07, "Rb–F": 2.91}, "neighbours": {"Rb": "12 F at 2.91 Å [RbF₁₂ cuboctahedron]", "Zn": "6 F at 2.05 Å [ZnF₆ octahedron]", "Co": "6 F at 2.07 Å [CoF₆ octahedron]", "F": "1 Zn at 2.05 Å, 1 Co at 2.07 Å (Zn–F–Co 180°) and 4 Rb at 2.91 Å"}, "shortest_distances_of_other_pairs_Å": {"Rb–Zn": 3.56, "Rb–Co": 3.56}, "lowest_mixture_of_other_formulas": [{"formula": "RbCoF3", "space_group": "Pm-3m", "share_of_atoms": 0.5, "formation_energy_eV_per_atom": -2.68, "structure_is_by_analogy": true}, {"formula": "RbZnF3", "space_group": "Pm-3m", "share_of_atoms": 0.5, "formation_energy_eV_per_atom": -2.83, "structure_is_by_analogy": true}], "energy_above_that_mixture_meV_per_atom": 2}, "notes_on_the_results": {"notes": ["The crystal's relaxation began in space group I4/mmm with 10 atoms in the primitive cell, and ended within 0.03 Å of the higher symmetry of space group Fm-3m.", "Through its 6 F, Zn shares corners with 6 Co. Through its 6 F, Co shares corners with 6 Zn. That count leaves out Rb.", "Occupations of the d shells' natural orbitals, out of 1 for each spin, with U = 2.3 eV on Co: Co, majority 1.00 × 5 and minority 1.00 × 2, 0.08 × 2, 0.03.", "The electrons with a U may settle in several states, and this is the lowest that a search found in this cell. The orbitals with a U have less symmetry than the starting structure, and the atoms were free to follow."]}, "run_times": {"relaxation_and_ground_state": ["The learned potential PET-OMat, first guess at the structure, which DFT may not use (10 atoms): 12 s on 4 vCPUs (AMD EPYC).", "r²SCAN+U single point (10 atoms, 75 k-points, spin-polarised): 20 s on 4 vCPUs (Intel Xeon).", "r²SCAN+U search for the lowest filling of the orbitals, 2 runs (spin-polarised, light settings): 36 s (20 atoms, 8 k-points) and 1.9 min (10 atoms, 16 k-points) on 4 vCPUs (Intel Xeon).", "r²SCAN+U single point, 8 runs: from 7 s (10 atoms, 48 k-points, light settings) to 43 s (20 atoms, 24 k-points, spin-polarised, light settings) on 4 vCPUs (Intel Xeon), summing to 3.3 min.", "r²SCAN+U relaxation (10 atoms, 75 k-points, spin-polarised, 7 steps): 46 s on 4 vCPUs (Intel Xeon).", "r²SCAN+U relaxation, 4 runs (spin-polarised): from 15 s (10 atoms, 300 k-points, 2 steps) to 40 s (20 atoms, 150 k-points, 2 steps) on 16 vCPUs (Intel Xeon), summing to 92 s.", "r²SCAN+U single point with band energies, 2 runs (20 atoms, 150 k-points, spin-polarised): 45 s (bands at 26 k-points) and 46 s (bands at 98 k-points) on 16 vCPUs (Intel Xeon).", "Together these used 77 vCPU-minutes."]}}